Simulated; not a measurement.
{"formula": "Ca2Pb", "space_group": "Pnma", "property": "point defect", "of": {"defect": "C on Pb's site"}, "method": {"name": "r²SCAN supercell at one k-point, searched from several starting structures in PBEsol, corrected for its size, and set against HSE06's band edges", "program": "VASP 6.6.1, with our DFT code for the band edges and the permittivity, and pydefect 0.10.1 for the correction"}, "notes": ["Charges from +2 to −2 were calculated, in a supercell of 48 atoms whose images lie 12.5 Å apart. There, at one mean-value k-point, away from Γ, VASP relaxed 17 defect structures with PBEsol, and then, with r²SCAN, the best at each charge that the defect held. A relaxation stops, often at its first step in the second functional, once it is predicted to gain under 4 meV more in the first or 8 meV in the second, and that gain is counted. One that runs out of steps may have up to 50 meV left. The size correction (after Kumagai and Oba) uses a static permittivity of 23 to 28 by axis, from our DFT code's perturbation theory with r²SCAN. That functional gives this crystal a direct gap of only 0.31 eV, so the permittivity is a rough one, from a coarse k-mesh that avoids the points of high symmetry.", "The remaining notes are on the crystal's structure and ground state.", "The ground state's two gaps alone don't show whether spin–orbit coupling has inverted the bands.", "Without spin–orbit coupling, the gap in r²SCAN of a compound of Pb, Bi or Po can be far wider than the real one, as it is in PbTe and Bi₂Te₃.", "With spin–orbit coupling a gap in r²SCAN is usually too narrow, unless the bands are inverted, so it needn't be nearer the real one than the gap without."], "caution": "Some of these results are doubtful; see the notes after them.", "values": {"host_band_gap_eV": 0.36, "stable_charges": [0], "transition_levels": [], "formation_energy_with_fermi_level_at_valence_band_top_eV": {"0": 2.03, "-1": 2.63, "-2": 3.59}, "formation_energy_with_fermi_level_in_mid_gap_eV": 2.03, "growth_for_these_energies": {"favours_the_defect": "most", "chemical_potentials_from_elements_at_0_K_eV": {"C": -0.47, "Pb": -2.15}, "in_equilibrium_with": ["elemental Ca", "solid Ca₁₁Pb₃C₈"]}}, "structure": {"cell": {"a": 7.991, "b": 5.111, "c": 9.581}, "sites": [["Ca", "4c", 0.021, 0.25, 0.184], ["Ca", "4c", 0.1575, 0.25, 0.5717], ["Pb", "4c", 0.2507, 0.25, 0.8928]], "relaxed_in": "r²SCAN", "starting_structure": "a calculated one from the Materials Project"}, "ground_state": {"method": "r²SCAN", "program": "our DFT code", "energy_above_hull_meV_per_atom": 0, "magnetic_order": "none"}, "notes_on_the_results": {"notes": ["Aligned by the mean electrostatic potential, HSE06's valence-band top lies 0.02 eV below r²SCAN's, and its conduction-band bottom 0.03 eV above r²SCAN's, whose gap is 0.31 eV with the supercell's settings. These values leave out spin–orbit coupling, which narrows the ground state's gap by 0.12 eV. Unless it is said below, a deep level stays put while those edges move, so its depth changes by that edge's shift.", "The defect is neutral at every Fermi level, with no level in the gap. No negative state was found to be stable in the gap (though the crossing (0/−1) lies only 0.24 eV inside the conduction band).", "At a charge of 0, it has 5 Ca at 2.53 to 2.64 Å, where Pb had 9 Ca at 3.16 to 3.72 Å (of which 4 Ca are now 4.03 to 4.27 Å away), and lies 0.6 Å off the site, and one Ca atom has moved 1.2 Å towards the defect's site.", "At a charge of −2, where it isn't stable, the last carriers may be the band's own, which only so small a cell holds near the defect. An electron that might trap itself beside it wasn't sought. Only the nearest neighbours are listed, so longer bonds may be left out."], "on_the_method": {"known_error": "This sort of defect wasn't checked systematically, but donors' levels deeper than 0.1 eV were 0.4 eV from measured ones on average, and anion vacancies' 0.6 eV; formation energies were 0.5 eV off for Schottky and Frenkel pairs, nearly all in halides, and a like calculation of neutral oxygen vacancies was 0.8 eV off."}}, "run_times": {"this_property": ["Our DFT code, r²SCAN single point (12 atoms, 24 k-points): 11 s on 4 vCPUs (AMD EPYC).", "Our DFT code, HSE06 single point with band energies (12 atoms, 54 k-points, bands at 3 k-points): 3.8 min on 16 vCPUs (AMD EPYC).", "Our DFT code, r²SCAN single point with band energies (12 atoms, 54 k-points, bands at 4 k-points): 16 s on 4 vCPUs (AMD EPYC).", "Our DFT code, r²SCAN DFPT permittivity and Born charges with their ground state (12 atoms, 45 k-points): 4.2 min on 16 vCPUs (AMD EPYC).", "Our DFT code, r²SCAN DFPT Γ-point phonons with their ground state (12 atoms, 45 k-points): 14 min on 16 vCPUs (AMD EPYC).", "pydefect, finite-size charge corrections, 16 runs: 2 s each on 4 vCPUs, summing to 32 s.", "Its runs, timed or not, include those on the perfect crystal, and any on an element, but not those behind its hull of competing phases."]}}